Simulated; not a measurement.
{"material": "amorphous SiO₂/largely crystalline HfO₂ with an oxide layer of 75% Ta and 25% Sc", "family": "dipole layers between amorphous silica and largely crystalline hafnia", "design": {"dopant": "Sc", "codopant": "Ta", "share": 75}, "added_cations_1e14_per_cm2": {"Sc": 1.81, "Ta": 5.44}, "method": "Learned potentials made this structure. NEP89 quenched the two films, and PET-MAD relaxed them, and then, with every mass set to 25 u, melted the middle of the stack at 5000 K, held it at 3200 K for 4.5 ps, cooled it to 1400 K in 9 ps and then to 100 K, and relaxed it. r²SCAN at 500 eV (PAW, Γ point, dipole correction) then relaxed it for up to 12 steps, towards 0.12 eV/Å. Atoms tagged 0 stayed where the potentials put them, and those tagged 2 moved as one body. The undoped stacks' and crystalline oxides' values were calculated beforehand in the DFT code, with the same PAW files. A threshold shift is the vacuum step of a blank, which is the same stack with a layer of HfO₂, less this stack's.", "check_against_measurements": "This method missed its check: for six elements, differences between mean shifts were 0.32 V off, where 0.25 was allowed and predicting no change gives 0.44. That supports a large change's direction, and not its size. The other quantities are unchecked. Measured with Sc alone, in other stacks: −0.05 V for a whole film of its oxide, with fixed charge taken out (Adachi et al., ECS Transactions 11(4), 157, 2007).", "limits": "There is no silicon channel, gate metal or fixed charge, and the layer was put at the interface by hand. The potentials have no explicit long-range electrostatics. PET-MAD's energies favour large dipoles more than r²SCAN's do, so it probably exaggerates differences between layers. The slab's free faces can set its gap. The melt's height is fixed by an assumed volume for each oxide, which the added thickness mostly repeats.", "note": "This is one small glass. Its step scatters from glass to glass by 0.6 to 1.2 V, depending on the layer, so only the mean of many is a prediction. A state's shares are as the DFT code divides it among the atoms, and another division would give other shares.", "zero_of_the_shifts": "The blank only adds HfO₂ to HfO₂, which should shift nothing, yet its vacuum step lies 0.26 ± 0.05 V from that of the stack with no layer, for an unknown cause. So the zero of these shifts is unsure by about that much, and those from the blank were mostly more negative than the measured ones. This layer's mean shift is negative from the blank and positive from the stack with no layer, so the calculation doesn't show which way it moves a threshold.", "threshold_shift_of_all_cells_V": {"mean": -0.075, "standard_error": 0.071, "cells": 124, "mean_from_the_stack_with_no_layer": 0.193}, "r2SCAN": {"vacuum_step_hafnia_less_silica_eV": -2.064, "slab_gap_eV": 3.758, "highest_filled_state_shares": {"O": 0.95, "Si": 0.01, "Hf": 0.0, "Ta": 0.02, "Sc": 0.01}, "lowest_empty_state_shares": {"O": 0.33, "Si": 0.01, "Hf": 0.09, "Ta": 0.55, "Sc": 0.02}, "threshold_shift_V": 0.699, "largest_force_left_eV_per_angstrom": 0.219, "dopants": {"Sc": {"effective_coordination_number": 4.59, "oxygen_bond_angstrom": 2.061, "share_of_its_oxygens_on_Si": 0.56, "share_of_its_oxygens_on_Hf": 0.11}, "Ta": {"effective_coordination_number": 5.3, "oxygen_bond_angstrom": 1.962, "share_of_its_oxygens_on_Si": 0.2, "share_of_its_oxygens_on_Hf": 0.6}}, "Si_O_Si_bridges": 42, "oxygens_on_one_Si": 12, "O_O_bonds": 0}, "structure_from_the_learned_potentials": {"cell_angstrom": [10.5, 10.5, 30.0], "elements": "O O O O O Si Si O Si Si Si Si O O O O O O Si O O O Si O Si Si O Si Si O O O O O O Si O O O O Si O O O O Si Si Si O O O Si Si Si O O O O O O O Si O O O Si O O Si Si O O Hf O O O Hf Hf O O O O Hf O O Hf O O Hf O Hf O O O Hf O O O O O Hf Hf O O O O O O O Hf O O O O O O O Hf Hf Hf Hf O O O O O Hf O O Hf Hf O O Hf Hf O O Hf Hf O Hf Hf O O O O O Ta O O O Sc O O Ta O Ta O Sc O Ta O O O O O O Ta O Ta", "tags": "00011101110100101100001110110011101000110001010010101100001001111000111112211211212111211122221112222112222221121112112221112222221211211211122111111111111111111111111111", "positions_angstrom": [[0.65, 7.372, 8.91], [7.923, 1.244, 9.139], [8.606, 9.774, 6.126], [2.626, 1.2, 13.868], [0.557, 9.305, 10.696], [7.965, 6.596, 10.271], [7.054, 9.508, 6.569], [6.56, 6.665, 11.105], [8.297, 2.818, 9.526], [5.3, 5.969, 11.861], [3.577, 5.791, 7.501], [2.956, 7.477, 12.708], [9.646, 9.429, 8.434], [1.666, 3.479, 5.574], [8.869, 7.934, 10.41], [0.365, 2.667, 7.672], [7.17, 2.802, 13.618], [2.447, 7.154, 11.192], [6.63, 6.561, 7.304], [2.725, 1.775, 7.196], [2.504, 6.864, 6.902], [7.392, 6.573, 8.749], [3.166, 10.48, 12.914], [2.769, 0.165, 11.354], [6.508, 3.275, 12.222], [6.426, 0.661, 8.876], [5.627, 0.314, 10.224], [10.174, 4.332, 11.144], [10.016, 9.482, 6.866], [9.395, 3.806, 5.801], [9.77, 3.122, 10.117], [9.016, 5.45, 10.762], [7.178, 0.195, 12.429], [0.58, 0.2, 6.683], [5.323, 2.206, 11.941], [1.262, 1.297, 7.685], [8.175, 3.65, 8.114], [7.003, 2.709, 5.875], [7.3, 3.282, 10.777], [4.065, 5.216, 11.1], [0.353, 3.848, 6.526], [1.536, 0.612, 9.114], [5.041, 6.431, 7.593], [4.793, 10.333, 12.821], [3.737, 4.37, 6.755], [2.508, 6.232, 15.286], [5.783, 1.675, 6.184], [3.136, 2.977, 6.19], [2.158, 3.263, 17.396], [4.432, 2.27, 5.457], [2.671, 8.962, 13.289], [7.929, 3.869, 6.528], [2.591, 5.659, 10.504], [1.295, 0.252, 10.669], [6.676, 9.743, 8.142], [6.801, 7.912, 6.399], [5.627, 1.62, 7.819], [6.175, 0.134, 5.742], [4.58, 7.131, 12.771], [0.434, 5.36, 7.142], [0.163, 8.031, 6.449], [10.18, 8.488, 9.638], [0.477, 1.268, 11.566], [5.988, 4.751, 12.665], [2.222, 6.416, 13.689], [0.928, 6.899, 7.355], [2.892, 5.455, 8.932], [7.207, 5.324, 6.417], [5.754, 0.654, 11.791], [8.644, 7.315, 14.541], [1.221, 4.841, 10.845], [10.161, 3.785, 12.692], [1.288, 0.115, 20.417], [1.498, 0.085, 22.53], [10.242, 8.19, 24.54], [6.778, 6.406, 20.863], [3.244, 7.732, 19.038], [3.245, 1.502, 23.013], [1.079, 6.63, 15.946], [9.401, 6.284, 13.625], [6.746, 0.132, 24.485], [5.016, 6.293, 18.828], [10.243, 6.75, 23.016], [3.282, 6.462, 20.842], [6.153, 5.288, 15.786], [6.698, 7.603, 19.241], [4.993, 7.865, 22.726], [10.34, 4.88, 17.26], [5.661, 7.22, 15.794], [8.61, 6.586, 18.807], [4.994, 9.338, 24.115], [8.505, 5.336, 22.531], [3.244, 0.132, 24.486], [8.491, 7.862, 22.729], [3.326, 2.302, 18.836], [10.077, 1.316, 20.978], [6.726, 1.323, 20.86], [6.74, 8.191, 24.543], [4.994, 2.616, 22.723], [6.746, 5.381, 24.485], [4.994, 4.088, 24.114], [1.464, 5.428, 20.423], [10.22, 6.367, 20.976], [10.247, 5.381, 24.49], [3.244, 5.383, 24.488], [3.245, 8.192, 24.541], [8.505, 0.085, 22.531], [1.496, 5.335, 22.531], [10.246, 0.13, 24.488], [7.058, 9.722, 14.148], [0.089, 4.056, 19.927], [8.495, 2.613, 22.728], [7.221, 9.247, 20.363], [10.037, 1.4, 17.101], [2.378, 9.047, 20.152], [1.494, 7.863, 22.73], [10.092, 9.512, 19.947], [0.118, 3.045, 18.094], [3.243, 6.752, 23.015], [6.742, 6.752, 23.016], [1.495, 9.338, 24.116], [3.414, 1.102, 20.704], [6.269, 8.275, 17.361], [7.734, 0.256, 15.709], [4.999, 0.089, 22.53], [10.246, 2.941, 24.538], [8.495, 9.336, 24.115], [6.743, 2.942, 24.539], [1.497, 2.613, 22.726], [1.497, 4.087, 24.115], [4.778, 10.251, 16.955], [3.247, 2.941, 24.54], [8.112, 0.911, 18.838], [4.951, 4.96, 20.32], [6.744, 1.503, 23.015], [3.007, 4.007, 20.065], [1.398, 6.689, 18.736], [8.498, 4.087, 24.115], [5.185, 10.429, 20.492], [6.875, 3.979, 20.422], [8.681, 5.113, 20.281], [10.246, 1.5, 23.014], [4.996, 5.338, 22.529], [3.436, 9.095, 17.583], [8.554, 3.507, 18.755], [1.155, 3.188, 14.831], [4.764, 2.898, 15.025], [6.938, 2.526, 18.986], [1.408, 1.57, 19.074], [8.966, 8.911, 14.465], [5.266, 0.804, 18.681], [10.086, 4.681, 14.616], [3.717, 7.158, 15.795], [6.998, 7.562, 14.255], [2.943, 2.837, 15.547], [10.137, 8.805, 17.07], [9.581, 10.4, 16.085], [3.064, 4.74, 15.504], [0.575, 1.878, 13.376], [8.806, 6.761, 16.069], [10.238, 6.791, 17.381], [6.682, 2.591, 17.055], [5.371, 9.399, 15.231], [4.949, 8.611, 19.823], [8.559, 3.846, 15.443], [5.099, 3.345, 18.967], [3.556, 1.349, 16.803], [8.647, 0.059, 20.406], [10.477, 0.464, 14.611], [6.698, 3.528, 15.405]]}, "structure_after_r2SCAN": {"cell_angstrom": [10.5, 10.5, 30.0], "elements": "O O O O O Si Si O Si Si Si Si O O O O O O Si O O O Si O Si Si O Si Si O O O O O O Si O O O O Si O O O O Si Si Si O O O Si Si Si O O O O O O O Si O O O Si O O Si Si O O Hf O O O Hf Hf O O O O Hf O O Hf O O Hf O Hf O O O Hf O O O O O Hf Hf O O O O O O O Hf O O O O O O O Hf Hf Hf Hf O O O O O Hf O O Hf Hf O O Hf Hf O O Hf Hf O Hf Hf O O O O O Ta O O O Sc O O Ta O Ta O Sc O Ta O O O O O O Ta O Ta", "tags": "00011101110100101100001110110011101000110001010010101100001001111000111112211211212111211122221112222112222221121112112221112222221211211211122111111111111111111111111111", "positions_angstrom": [[0.65, 7.372, 8.91], [7.923, 1.244, 9.139], [8.606, 9.774, 6.126], [2.636, 1.092, 13.871], [0.559, 9.294, 10.7], [8.009, 6.554, 10.246], [7.054, 9.508, 6.569], [6.627, 6.578, 11.119], [8.311, 2.812, 9.502], [5.354, 5.898, 11.846], [3.577, 5.791, 7.501], [3.042, 7.427, 12.692], [9.646, 9.429, 8.434], [1.666, 3.479, 5.574], [8.885, 7.904, 10.414], [0.365, 2.667, 7.672], [7.271, 2.663, 13.457], [2.493, 7.115, 11.197], [6.63, 6.561, 7.304], [2.725, 1.775, 7.196], [2.504, 6.864, 6.902], [7.392, 6.573, 8.749], [3.177, 10.402, 12.888], [2.793, 0.088, 11.335], [6.522, 3.212, 12.142], [6.426, 0.661, 8.876], [5.592, 0.272, 10.19], [10.203, 4.287, 11.125], [10.016, 9.482, 6.866], [9.395, 3.806, 5.801], [9.781, 3.069, 10.11], [9.068, 5.403, 10.681], [7.178, 0.042, 12.331], [0.58, 0.2, 6.683], [5.338, 2.142, 11.883], [1.262, 1.297, 7.685], [8.175, 3.65, 8.114], [7.003, 2.709, 5.875], [7.279, 3.304, 10.701], [4.102, 5.176, 11.087], [0.353, 3.848, 6.526], [1.536, 0.612, 9.114], [5.041, 6.431, 7.593], [4.811, 10.293, 12.816], [3.737, 4.37, 6.755], [2.549, 5.953, 15.265], [5.783, 1.675, 6.184], [3.136, 2.977, 6.19], [2.203, 3.028, 17.217], [4.432, 2.27, 5.457], [2.714, 8.892, 13.29], [7.929, 3.869, 6.528], [2.618, 5.62, 10.506], [1.32, 0.222, 10.656], [6.676, 9.743, 8.142], [6.801, 7.912, 6.399], [5.627, 1.62, 7.819], [6.175, 0.134, 5.742], [4.674, 7.104, 12.744], [0.434, 5.36, 7.142], [0.163, 8.031, 6.449], [10.18, 8.484, 9.635], [0.549, 1.267, 11.556], [5.987, 4.656, 12.666], [2.44, 6.342, 13.697], [0.928, 6.899, 7.355], [2.892, 5.455, 8.932], [7.207, 5.324, 6.417], [5.765, 0.589, 11.752], [8.647, 7.064, 14.362], [1.254, 4.8, 10.851], [10.17, 3.712, 12.656], [1.373, -0.267, 20.123], [1.585, -0.298, 22.259], [10.329, 7.807, 24.269], [6.867, 6.032, 20.611], [3.389, 7.423, 18.589], [3.332, 1.118, 22.742], [1.021, 6.201, 15.708], [9.463, 6.119, 13.414], [6.833, -0.252, 24.214], [5.133, 5.938, 18.552], [10.33, 6.367, 22.746], [3.371, 6.144, 20.544], [6.191, 5.046, 15.656], [6.762, 7.258, 19.019], [5.08, 7.481, 22.455], [10.335, 4.607, 17.124], [5.606, 6.951, 15.659], [8.692, 6.262, 18.59], [5.081, 8.955, 23.844], [8.592, 4.953, 22.26], [3.331, -0.251, 24.215], [8.578, 7.479, 22.458], [3.326, 2.039, 18.644], [10.158, 0.947, 20.713], [6.822, 0.96, 20.628], [6.827, 7.807, 24.272], [5.081, 2.233, 22.452], [6.833, 4.998, 24.214], [5.081, 3.704, 23.843], [1.555, 5.158, 20.14], [10.296, 6.036, 20.708], [10.334, 4.998, 24.219], [3.331, 5.0, 24.217], [3.332, 7.809, 24.27], [8.592, -0.299, 22.26], [1.584, 4.952, 22.26], [10.333, -0.253, 24.217], [6.986, 9.405, 13.951], [0.194, 3.733, 19.702], [8.582, 2.23, 22.457], [7.272, 8.903, 20.112], [10.023, 1.104, 16.879], [2.426, 8.695, 19.712], [1.581, 7.48, 22.459], [10.164, 9.127, 19.691], [0.153, 2.741, 17.857], [3.33, 6.369, 22.744], [6.829, 6.368, 22.746], [1.582, 8.954, 23.845], [3.485, 0.734, 20.428], [6.491, 7.882, 17.114], [7.566, -0.064, 15.569], [5.086, -0.294, 22.259], [10.333, 2.557, 24.267], [8.582, 8.953, 23.844], [6.83, 2.559, 24.268], [1.584, 2.23, 22.455], [1.584, 3.703, 23.844], [5.039, 10.185, 16.663], [3.334, 2.558, 24.269], [8.21, 0.553, 18.595], [5.025, 4.633, 20.067], [6.83, 1.12, 22.744], [3.067, 3.697, 19.856], [1.476, 6.404, 18.432], [8.585, 3.704, 23.844], [5.258, 10.051, 20.209], [6.946, 3.618, 20.208], [8.766, 4.732, 20.044], [10.333, 1.117, 22.743], [5.082, 4.954, 22.258], [3.792, 9.029, 17.431], [8.636, 3.141, 18.57], [1.157, 3.04, 14.776], [4.86, 2.624, 14.866], [6.986, 2.161, 18.797], [1.449, 1.224, 18.808], [8.907, 8.674, 14.318], [5.554, 0.484, 18.463], [10.146, 4.63, 14.626], [3.612, 6.809, 16.171], [7.004, 7.242, 14.122], [3.005, 2.586, 15.359], [10.137, 8.523, 16.836], [9.491, 10.118, 15.89], [3.2, 4.488, 15.27], [0.392, 1.828, 13.355], [8.904, 6.423, 15.845], [10.242, 6.521, 17.253], [6.748, 2.285, 16.866], [5.315, 9.002, 15.031], [5.01, 8.208, 19.617], [8.621, 3.623, 15.33], [5.153, 2.986, 18.786], [3.688, 1.168, 16.657], [8.734, -0.306, 20.152], [10.37, 0.23, 14.43], [6.773, 3.311, 15.26]]}, "run_times": ["melt and quench of 2 cells with the learned potential PET-MAD, 64 runs (170 atoms): 2,195 to 5,505 s each on 4 vCPUs (AMD EPYC, Intel Xeon).", "r²SCAN relaxation, 126 runs (170 atoms): 146 to 971 s each on 16 vCPUs (AMD EPYC, Intel Xeon).", "HSE06 single point, 4 runs (170 atoms): 446 to 531 s each on 16 vCPUs (AMD EPYC)."]}